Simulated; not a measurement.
{"material": "SrPt2", "space_group": "Fd-3m (227)", "method": "Plane-wave PAW DFT in our DFT code, on a perfect, fully ordered crystal, which may really be disordered, or stable only at another pressure or temperature. The main method, r²SCAN, relaxed it at 0 K within its space group, and searched its primitive cell for a lower electronic or magnetic state. Its Fermi surface is in r²SCAN, PBEsol, LAK (the meta-GGA of Lebeda, Aschebrock and Kümmel), HSE06 and r²SCAN with spin–orbit coupling, all from that structure and any moments, with no further search. Spin–orbit coupling is left out unless it's named. The interpolated bands were cut into sheets at a row of energies, for a thermal mean at 295 K, and Chambers's formula was summed over the electrons' semiclassical orbits on them, without magnetic breakdown. Except in any section on phonons, the scattering isn't calculated. Every state is assumed to have either the same mean free path λ or the same relaxation time, whose size then cancels from the weak-field Hall coefficient. In PBEsol and r²SCAN with spin–orbit coupling the sheets are the program's coarser ones, since the run with the usual ones failed. The Hall tensors for assumed scattering in PBEsol and r²SCAN with spin–orbit coupling, at 295 K, and any bands' parts of them, come instead from further runs, in which our own code summed the weak-field limit of Chambers's formula over the sheets' triangles, with no orbits. Those sheets were cut at the usual accuracy, though in PBEsol and r²SCAN with spin–orbit coupling without the program's optional refinement.", "definitions": "The Hall tensor R is that of E = (R B) × J, and is negative for electrons. Its mean is a third of its trace. The Hall density is 1/|eR|, from that mean, and counts the carriers only for a single round pocket. ρλ is the resistivity times an equal path, and its mean is that of the mean conductivity. The Hall mobility is the size of the mean R over the mean resistivity, so in an anisotropic metal it mixes directions. It's left out where the anisotropy is extreme, or puts it above the mobility for every choice of axes. The ballistic conductance is per area of the named plane. x lies along a, y in the plane of a and b, and z at right angles to both.", "tests": "Our tests, as shares of a Hall tensor's largest component (or of 0.5e-10 m³/C, if that is more), for assumed scattering: in the main method, finer meshes and sheets moved about 4,000 metals' tensors at 0 K by a median 0.3%, about one in 100 by over 10%, and the worst by 56%. Our own sum over the triangles stands in for the orbits where the usual sheets failed, where ρλ differs over tenfold between directions, or where the tensors at 0 and 295 K lie very far apart. In PBEsol, VASP with BoltzTraP2 repeated 131 cells of up to 8 atoms within a median 2.5% for equal paths and 5% for equal times, though a tenth were over about 20% off, and the worst 73%. The finer settings moved the mean transverse magnetoresistance at 100 T nm by a median 0.3% of itself and up to 20%, where it's over 0.001%. HSE06's k-mesh is twice as coarse as the others', and neither it nor the phonons' meshes were tested.", "lab_check": "Our Hall coefficients missed their lab check, which was fixed beforehand for equal paths. In 15 nonmagnetic compounds at room temperature, two of them silicides and none an aluminide, the main method's differed from the measured ones by a median 59%, with one sign wrong, and 5 of 14 elements' signs were wrong too. For equal times the compounds' differed by 57%, with no sign wrong. With the phonons' own scattering they differed by 39%, with no sign wrong, in the 14 that gave a value. Most of the measurements are of films or were read off figures, and three doubtful ones were left out. Other studies of three of our worst misses, which we looked for only afterwards, differ from those used by up to tenfold and lie nearer to ours, so these figures may overstate our errors up to twofold.", "series": ["Crystals in Fd-3m with 4 Pt and 2 X in the primitive cell: Hall coefficients", "Crystals in Fd-3m with 2 Sr and 4 X in the primitive cell: Hall coefficients"], "doubts": ["Some of these results are doubtful; see the notes after them."], "with_the_phonons'_scattering": "Its phonons weren't calculated, so its stability is unchecked too.", "Hall_coefficient_at_295_K_for_assumed_scattering_1e-10_m3_C": {"r²SCAN": {"equal_mean_free_paths": -1.85, "equal_relaxation_times": 1.42}, "PBEsol": {"equal_mean_free_paths": -1.55, "equal_relaxation_times": 1.58}, "LAK": {"equal_mean_free_paths": -2.04, "equal_relaxation_times": 1.67}, "HSE06": {"equal_mean_free_paths": -2.53, "equal_relaxation_times": 2.22}, "r²SCAN with spin–orbit coupling": {"equal_mean_free_paths": -2.52, "equal_relaxation_times": 2.32}}, "its_mean_for_equal_paths": {"sign": "All 5 methods with a value have it negative, though they share that assumption.", "range_across_methods_1e-10_m3_C": 0.98, "as_percent_of_their_mean_size": 47.0, "equal_times_give_the_opposite_sign_in": ["r²SCAN", "PBEsol", "LAK", "HSE06", "r²SCAN with spin–orbit coupling"]}, "by_band_in_r²SCAN_for_equal_paths": {"about": "The bands near the Fermi level, upwards in energy, but for those with next to no part. Two that a screw axis sticks together on a face of the zone count as one.", "bands": [{"percent_of_the_conductivity": 1.0, "part_of_the_mean_Hall_coefficient_1e-10_m3_C": 0.197}, {"percent_of_the_conductivity": 2.2, "part_of_the_mean_Hall_coefficient_1e-10_m3_C": 0.308}, {"percent_of_the_conductivity": 4.2, "part_of_the_mean_Hall_coefficient_1e-10_m3_C": 0.441}, {"percent_of_the_conductivity": 35.6, "part_of_the_mean_Hall_coefficient_1e-10_m3_C": 1.25}, {"percent_of_the_conductivity": 57.0, "part_of_the_mean_Hall_coefficient_1e-10_m3_C": -4.05}]}, "magnetoresistance": {"about": "The rise of the resistivity in a field, in % and to no finer than 0.001, for equal paths. It depends only on the field times the path. A mean is over fields and currents along x, y and z. These values have no lab check.", "transverse_mean": {"r²SCAN": {"100 T nm": 1.5, "1000 T nm": 51.0}, "PBEsol": {"100 T nm": 1.7, "1000 T nm": 51.0}, "LAK": {"100 T nm": 1.4, "1000 T nm": 52.0}, "HSE06": {"100 T nm": 1.3, "1000 T nm": 55.0}, "r²SCAN with spin–orbit coupling": {"100 T nm": 1.1, "1000 T nm": 50.0}}, "longitudinal_mean": {"r²SCAN": {"100 T nm": 0.82, "1000 T nm": 19.0}, "PBEsol": {"100 T nm": 0.89, "1000 T nm": 18.0}, "LAK": {"100 T nm": 0.76, "1000 T nm": 18.0}, "HSE06": {"100 T nm": 0.66, "1000 T nm": 18.0}, "r²SCAN with spin–orbit coupling": {"100 T nm": 0.65, "1000 T nm": 19.0}}}, "Fermi_surface": {"r²SCAN": {"rho_lambda_1e-16_ohm_m2": 12.6, "mean_speed_1e5_m_s": 5.2, "ballistic_conductance_1e15_S_m2": {"(001)": 0.589, "(110)": 0.602, "(111)": 0.576}}, "PBEsol": {"rho_lambda_1e-16_ohm_m2": 12.1, "mean_speed_1e5_m_s": 4.88, "ballistic_conductance_1e15_S_m2": {"(001)": 0.616, "(110)": 0.63, "(111)": 0.602}}, "LAK": {"rho_lambda_1e-16_ohm_m2": 12.9, "mean_speed_1e5_m_s": 5.23, "ballistic_conductance_1e15_S_m2": {"(001)": 0.577, "(110)": 0.589, "(111)": 0.566}}, "HSE06": {"rho_lambda_1e-16_ohm_m2": 14.1, "mean_speed_1e5_m_s": 5.58, "ballistic_conductance_1e15_S_m2": {"(001)": 0.53, "(110)": 0.538, "(111)": 0.522}}, "r²SCAN with spin–orbit coupling": {"rho_lambda_1e-16_ohm_m2": 13.9, "mean_speed_1e5_m_s": 4.65, "ballistic_conductance_1e15_S_m2": {"(001)": 0.537, "(110)": 0.548, "(111)": 0.53}}}, "at_0_K": {"Hall_coefficient_1e-10_m3_C": {"r²SCAN": {"equal_mean_free_paths": -2.5, "equal_relaxation_times": 1.2}}, "largest_change_of_a_component_with_finer_meshes_and_sheets_in_r²SCAN": {"equal_mean_free_paths": {"1e-10_m3_C": 0.007, "percent_of_the_largest_component": 0.3}, "equal_relaxation_times": {"1e-10_m3_C": 0.001, "percent_of_the_largest_component": 0.1}}}, "copper_calculated_likewise": {"Hall_coefficient_at_295_K_1e-10_m3_C": {"with_the_phonons'_scattering": {"r²SCAN": -0.399, "PBEsol": -0.389, "RPBE": -0.477}, "equal_mean_free_paths": {"r²SCAN": -0.357, "PBEsol": -0.358, "LAK": -0.35, "HSE06": -0.375}, "equal_relaxation_times": {"r²SCAN": -0.452, "PBEsol": -0.453, "LAK": -0.444, "HSE06": -0.472}}, "transverse_magnetoresistance_at_100_T_nm_percent": {"r²SCAN": 0.027, "PBEsol": 0.027, "LAK": 0.027, "HSE06": 0.028}}, "structure_in_r²SCAN": {"conventional_cell": {"lengths_A": [7.8198, 7.8198, 7.8198], "angles_deg": [90.0, 90.0, 90.0]}, "primitive_vectors_A": [[0.0, 3.9099, 3.9099], [3.9099, 0.0, 3.9099], [3.9099, 3.9099, 0.0]], "fractional_sites": [["Sr", 0.75, 0.75, 0.75], ["Sr", 0.5, 0.5, 0.5], ["Pt", 0.125, 0.125, 0.125], ["Pt", 0.125, 0.125, 0.625], ["Pt", 0.125, 0.625, 0.125], ["Pt", 0.625, 0.125, 0.125]]}, "notes_on_the_results": {"doubts": ["In HSE06 the program warned of a possible lower state, with a gap or unpaired spins, though true metals can get that warning too. None was searched for.", "The mean Hall coefficient's sign depends on the scattering: r²SCAN's for equal paths is the opposite of that for equal times, and so may be wrong."]}, "run_times": ["r²SCAN relaxation of the crystal, with a search for lower electronic states, in our DFT code (6 atoms): 44 s on 32 vCPUs (Intel Xeon).", "r²SCAN Fermi sheets at 295 K, with their orbits in a magnetic field, in our DFT code (6 atoms): 228 s on 16 vCPUs (AMD EPYC).", "r²SCAN Fermi sheets at 0 K, with their orbits in a magnetic field, in our DFT code, 2 runs (6 atoms): 29 to 47 s each on 16 vCPUs (Intel Xeon).", "PBEsol Fermi sheets at 295 K, with their orbits in a magnetic field, in our DFT code, in which at least one calculation stopped for want of memory: 69 s on 16 vCPUs (Intel Xeon).", "PBEsol Fermi sheets at 295 K, with their orbits in a magnetic field, in our DFT code (6 atoms): 34 s on 16 vCPUs (Intel Xeon).", "LAK Fermi sheets at 295 K, with their orbits in a magnetic field, in our DFT code (6 atoms): 88 s on 16 vCPUs (AMD EPYC).", "HSE06 Fermi sheets at 295 K, with their orbits in a magnetic field, in our DFT code (6 atoms): 149 s on 16 vCPUs (Intel Xeon).", "r²SCAN with spin–orbit coupling Fermi sheets at 295 K, with their orbits in a magnetic field, in our DFT code, in which at least one calculation stopped for want of memory: 85 s on 16 vCPUs (Intel Xeon).", "r²SCAN with spin–orbit coupling Fermi sheets at 295 K, with their orbits in a magnetic field, in our DFT code (6 atoms): 44 s on 16 vCPUs (Intel Xeon).", "PBEsol Fermi sheets at 295 K, for the sum over their triangles, in our DFT code (6 atoms): 44 s on 16 vCPUs (AMD EPYC).", "r²SCAN with spin–orbit coupling Fermi sheets at 295 K, for the sum over their triangles, in our DFT code (6 atoms): 74 s on 16 vCPUs (Intel Xeon)."]}